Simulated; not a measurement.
{"formula": "KTl3In2I6", "space_group": "C2/m", "property": "electric field gradients and quadrupole couplings", "method": {"name": "r²SCAN+rVV10", "program": "dft", "known_error": "In our tests on 74 crystals, 83 quadrupole couplings of various elements lay typically 10% from the measured ones, and within 25% four times in five, though small ones can be far off."}, "notes": ["The gradients are for atoms at rest. Vzz is the tensor's principal value of largest size. A coupling is the size of eQVzz/h, for the isotope's tabulated quadrupole moment Q (Stone, IAEA, INDC(NDS)-0833, 2021). A site's number counts its element's sites in the structure's order.", "Spin–orbit coupling is left out, which can move the gradients at and beside Tl, In and I. In our tests it moved some heavy elements' by next to nothing, and Bi's in Bi₂Se₃ by over half.", "We haven't compared a gradient at Tl1 and Tl2 with measurement, so the known error doesn't cover it.", "The remaining notes are on the crystal's structure and ground state.", "Without spin–orbit coupling, the gap in r²SCAN+rVV10 of a halide of Tl or Pb is typically about 10% too narrow.", "With spin–orbit coupling a gap in r²SCAN+rVV10 is usually too narrow, so it needn't be nearer the real one than the gap without."], "values": {"sites": {"K": {"Vzz_1e21_V_per_m2": 0.063, "asymmetry": 0.07, "isotope": "39K", "quadrupole_coupling_size_MHz": 0.091, "highest_NQR_line_MHz": 0.046}, "Tl1": {"Vzz_1e21_V_per_m2": 1.64, "asymmetry": 0.02}, "Tl2": {"Vzz_1e21_V_per_m2": -0.83, "asymmetry": 0.33}, "In": {"Vzz_1e21_V_per_m2": 0.051, "asymmetry": 0.07, "isotope": "115In", "quadrupole_coupling_size_MHz": 0.957, "highest_NQR_line_MHz": 0.159}, "I1": {"Vzz_1e21_V_per_m2": -5.57, "asymmetry": 0.02, "Vzz_axis": "along its bonds to K and Tl", "isotope": "127I", "quadrupole_coupling_size_MHz": 92.7, "highest_NQR_line_MHz": 27.8}, "I2": {"Vzz_1e21_V_per_m2": -5.69, "asymmetry": 0.03, "Vzz_axis": "along its bonds to K and Tl", "isotope": "127I", "quadrupole_coupling_size_MHz": 94.7, "highest_NQR_line_MHz": 28.4}}}, "structure": {"cell": {"a": 8.504, "b": 14.734, "c": 8.499, "beta": 109.49}, "sites": [["K", "2a", 0, 0, 0], ["Tl", "2d", 0, 0.5, 0.5], ["Tl", "4h", 0, 0.1657, 0.5], ["In", "4g", 0, 0.3329, 0], ["I", "4i", 0.2518, 0, 0.753], ["I", "8j", 0.2505, 0.333, 0.7526]], "relaxed_in": "r²SCAN+rVV10", "starting_structure": "a calculated one from the Alexandria database"}, "ground_state": {"method": "r²SCAN+rVV10", "program": "dft", "energy_above_hull_meV_per_atom": 33, "magnetic_order": "none"}, "notes_on_the_results": {"notes": ["By Löwdin's projections, I1's p orbital along the axis of Vzz holds 1.82 electrons, and the two across it 1.74 each on average; I2's p orbital along the axis of Vzz holds 1.82 electrons, and the two across it 1.74 each on average. These counts move charge from anions to cations, so they compare only between sites with like neighbours, and to about 0.03 electron. In our tests an imbalance of under 0.2 electron followed the gradient poorly."]}, "run_times": {"this_property": ["r²SCAN+rVV10 single point with electric field gradients (12 atoms, 100 k-points): 9 s on 16 vCPUs (AMD EPYC).", "r²SCAN+rVV10 single point (12 atoms, 100 k-points): 18 s on 16 vCPUs (AMD EPYC).", "Together these used 7.2 vCPU-minutes."]}}